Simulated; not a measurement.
{"formula": "Sr2Bi2Se5", "space_group": "P-3m1", "property": "refractive index and optical absorption", "method": {"name": "r²SCAN with spin–orbit coupling, by independent particles, with the shift that would give HSE06's gap without the coupling, and without excitons, local fields or phonons", "program": "dft", "known_error": "In our tests it missed 15 measured gaps of compounds of Tl, Pb or Bi by 0.4 eV on average, mostly too low, and eight refractive indices were 4% too high."}, "notes": ["Each transition is smeared by 0.1 eV, which limits how well an onset is placed.", "Local fields would lower the index and the absorption most for light polarised perpendicular to its layers. In our tests on four layered semiconductors, that index less the one within the layers was 0.2 to 0.6 too high, so a large birefringence may be half the real one, and a small one many times too small or of the wrong sign.", "The remaining notes are on the crystal's structure and ground state.", "The ground state's two gaps alone don't show whether spin–orbit coupling has inverted the bands.", "Without spin–orbit coupling, the gap in r²SCAN+rVV10 of a compound of Pb, Bi or Po can be far wider than the real one, as it is in PbTe and Bi₂Te₃.", "With spin–orbit coupling a gap in r²SCAN+rVV10 is usually too narrow, unless the bands are inverted, so it needn't be nearer the real one than the gap without."], "caution": "Some of these results are doubtful; see the notes after them.", "structure": {"cell": {"a": 4.27, "c": 16.909}, "sites": [["Sr", "2d", "1/3", "2/3", 0.1094], ["Bi", "2c", 0, 0, 0.3316], ["Se", "1a", 0, 0, 0], ["Se", "2d", "1/3", "2/3", 0.4189], ["Se", "2d", "1/3", "2/3", 0.7819]], "relaxed_in": "r²SCAN+rVV10", "starting_structure": "a calculated one, made by putting other elements into a structure from the Materials Project or the Crystallography Open Database and relaxing it with the learned potential PET-OMat"}, "values": {"refractive_index_at_long_wavelengths": 3.31, "electronic_permittivity": 11.0, "refractive_index_at_589_nm": 3.68, "refractive_index_at_589_nm_by_polarisation": {"across c": 3.75, "along c": 3.56}, "birefringence_at_long_wavelengths": 0.379, "birefringence_at_589_nm": 0.19, "abbe_number": null, "onset_of_direct_absorption_at_1_per_μm_eV": 0.72, "onset_above_band_gap_eV": 0.07, "onset_of_direct_absorption_at_10_per_μm_eV": 1.67, "direct_absorption_at_589_nm_per_μm": 19, "efficiency_of_an_ideal_solar_cell_0.5_μm_thick_by_direct_absorption_percent": 19.3}, "ground_state": {"method": "r²SCAN+rVV10", "program": "dft", "energy_above_hull_meV_per_atom": 36, "magnetic_order": "none"}, "notes_on_the_results": {"notes": ["Every transition is moved up by 0.25 eV, which without the coupling would make the least direct gap 1.24 eV, as in HSE06. The coupling narrows r²SCAN's least direct gap by 0.59 eV, to 0.40 eV, which the shift makes 0.65 eV. It narrows r²SCAN's band gap by 0.59 eV, and the same change turns the 1.24 eV in HSE06 into 0.65 eV.", "Some polarisation reaches 1 per μm at 0.69 eV, and at 1.03 eV all of them do, a spread of 0.34 eV. By axis, it is first reached at 0.69 eV across c and 1.03 eV along c.", "Up to 8 eV, the mean ε₂, smoothed, has peaks of 11 at 3.0 eV, 12 at 4.8 eV and 4.0 at 7.4 eV.", "Light of 589 nm lies above the direct gap, so the index there is the real part of a complex one, which we haven't tested and which can change fast with the wavelength. The mean index rises by 0.0914 from 656 to 486 nm, for an Abbe number of 29.3, which doesn't count, since the crystal absorbs at or near those wavelengths.", "Sunlight (AM1.5G) offers 61.1 mA/cm² above the band gap of 0.65 eV, of which a film 500 nm thick on a mirror, with no reflection at its front, absorbs 56.2. With only the radiative loss of a perfect absorber with that gap, a film's efficiency would be 19.3%.", "Without the coupling, by the same functional and shift, absorption would reach 1 per μm at 1.84 eV, which is 0.60 eV above its band gap of 1.24 eV; the spread between polarisations would be 0.35 eV; at 589 nm the absorption would be 2.6 per μm and the index 3.75; a film's efficiency would be 20.2%."]}, "run_times": {"this_property": ["r²SCAN single point, 2 runs (9 atoms): 9 s (36 k-points) and 18 s (225 k-points) on 4 vCPUs (AMD EPYC).", "r²SCAN single point with band energies (9 atoms, 144 k-points, bands at 95 k-points): 9 s on 16 vCPUs (AMD EPYC).", "r²SCAN single point with band energies (9 atoms, 144 k-points, bands at 4 k-points): 11 s on 4 vCPUs (AMD EPYC).", "HSE06 single point (9 atoms, 98 k-points): 28 s on 16 vCPUs (AMD EPYC).", "r²SCAN+SOC single point with band energies (9 atoms, 98 k-points, with a search for the band edges over many further k-points): 14 s on 16 vCPUs (AMD EPYC).", "r²SCAN+SOC ground state and band symmetries (9 atoms, 72 k-points): 47 s on 16 vCPUs (AMD EPYC).", "r²SCAN+SOC single point with independent-particle optics (9 atoms, 225 k-points, 6,075-point k-mesh for the optics, 116 empty bands): 31 min on 32 vCPUs (AMD EPYC).", "r²SCAN single point with independent-particle optics (9 atoms, 225 k-points, 6,075-point k-mesh for the optics, 58 empty bands): 3.9 min on 16 vCPUs (AMD EPYC).", "r²SCAN single point with independent-particle optics (9 atoms, 144 k-points, 58 empty bands): 3.0 min on 4 vCPUs (AMD EPYC).", "Together these used 18 vCPU-hours."]}}